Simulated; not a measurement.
{"formula": "YSc", "space_group": "P-3m1", "property": "a calculation that gave no result", "of": {"calculation": "magnetocrystalline anisotropy", "settings": {"functional": "r2SCAN", "self-consistent": false}}, "method": {"name": "magnetocrystalline anisotropy, for the crystal as relaxed in r²SCAN", "program": "dft"}, "notes": ["The remaining notes are on the crystal's structure and ground state.", "r²SCAN can give a metal moments that are too large, or that the real one lacks, and can choose the wrong order."], "caution": "The crystal's structure or ground state is in some doubt; see the notes after the results.", "structure": {"cell": {"a": 3.477, "c": 11.187}, "sites": [["Y", "2d", "1/3", "2/3", 0.1349], ["Sc", "2d", "1/3", "2/3", 0.6152]], "relaxed_in": "r²SCAN", "starting_structure": "a calculated one from the Alexandria database"}, "ground_state": {"method": "r²SCAN", "program": "dft", "energy_above_hull_meV_per_atom": 56, "magnetic_order": "ferromagnetic", "kind_of_order_is_decided_in_this_method": false}, "notes_on_the_results": {"notes": ["The anisotropy is not settled, since the spins' response to spin–orbit coupling could not be solved.", "The remaining notes are on the crystal's structure and ground state.", "Another structure of this formula, one from Alexandria in space group Pmma, lies 25 meV per atom below the crystal.", "The magnetic order is undecided, since the lowest states are too close to rank with confidence."]}, "run_times": {"this_calculation": ["r²SCAN single point with force-theorem magnetic anisotropy, stopped by an error (4 atoms, 432 k-points, spin-polarised): 15 s on 16 vCPUs (Intel Xeon)."]}}